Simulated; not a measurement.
{"formula": "K2PbSeS", "space_group": "P2_1/m", "property": "spin–orbit splittings at the band edges", "method": {"name": "r²SCAN with spin–orbit coupling", "program": "dft", "known_error": "In our tests on 11 semiconductors with no atom heavier than tellurium, r²SCAN's split-off energies were typically 5% under the measured ones (in Carrier and Wei, arXiv:cond-mat/0403409), while its gaps are usually too narrow, and its spin splittings have had only one test against measurement (Sakano et al., arXiv:1205.3005)."}, "notes": ["The bands, and so the gap, were made self-consistent with spin–orbit coupling, with no atom moved.", "The crystal has an inversion, which with time reversal keeps every level twofold, so no band's spins are split.", "Coordinates of k are in the reciprocal axes of the conventional cell.", "The remaining notes are on the crystal's structure and ground state.", "With spin–orbit coupling a gap in r²SCAN+rVV10 is usually too narrow, so it needn't be nearer the real one than the gap without."], "caution": "The crystal's structure or ground state is in some doubt; see the notes after the results.", "values": {"r²SCAN_gap_without_the_coupling_eV": 1.48, "r²SCAN_gap_with_the_coupling_eV": 1.33, "valence_top_at": "near k = (0.5, 0.13, 0)", "conduction_bottom_at": "near k = (0.17, 0, −0.33)", "valence_spin_splitting_meV": 0, "valence_spin_splitting_coefficient_α_eV_Å": 0, "conduction_spin_splitting_meV": 0, "conduction_spin_splitting_coefficient_α_eV_Å": 0}, "structure": {"cell": {"a": 8.98, "b": 4.32, "c": 9.358, "beta": 102.68}, "sites": [["K", "2e", 0.1364, 0.25, 0.3932], ["K", "2e", 0.2935, 0.25, 0.9024], ["Pb", "2e", 0.5079, 0.25, 0.3603], ["Se", "2e", 0.6398, 0.25, 0.821], ["S", "2e", 0.7885, 0.25, 0.3453]], "relaxed_in": "r²SCAN+rVV10", "starting_structure": "a calculated one from the Alexandria database"}, "ground_state": {"method": "r²SCAN+rVV10", "program": "dft", "energy_above_hull_meV_per_atom": 37, "magnetic_order": "none"}, "notes_on_the_results": {"notes": ["Without the coupling, neither edge is a threefold level that lies clear of the other bands, so no split-off energy is given.", "The remaining notes are on the crystal's structure and ground state.", "Spin–orbit coupling narrows the gap in r²SCAN+rVV10 little, if at all. In our tests on such compounds of Pb, Bi or Po, that gap was typically 20 to 30% narrower than HSE06's, which may itself be too wide."]}, "run_times": {"this_property": ["r²SCAN single point, 2 runs (10 atoms): 18 s (24 k-points) and 43 s (120 k-points) on 4 vCPUs (Intel Xeon).", "r²SCAN single point with band energies (10 atoms, 24 k-points, bands at 86 k-points): 11 s on 16 vCPUs (Intel Xeon).", "r²SCAN single point with band energies, 2 runs (10 atoms, 24 k-points): 21 s (bands at 26 k-points) and 35 s (bands at 41 k-points) on 4 vCPUs (Intel Xeon).", "r²SCAN+SOC single point with band energies (10 atoms, 24 k-points, with a search for the band edges over many further k-points): 24 s on 16 vCPUs (Intel Xeon).", "Together these used 17 vCPU-minutes."]}}